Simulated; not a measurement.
{"formula": "Cs2InCrF6", "space_group": "Fm-3m", "property": "altermagnetism and spin splitting", "method": {"name": "r²SCAN+U (U = 1 eV on Cr)", "program": "dft", "known_error": "Its classing of a given order agreed with a second analysis for all 137 antiferromagnets in our tests, so it is as sure as the calculated order and structure."}, "notes": ["In the calculated order, spins are opposed in half of the Cr–Cr pairs at 6.45 Å and in all at 9.12 Å. The real crystal's pattern can be another.", "The remaining notes are on the crystal's structure and ground state.", "In our tests on five chlorides and bromides, the gap in r²SCAN with a U was up to 1.5 eV too narrow. We have tested no fluoride, whose gap may be several eV too narrow.", "r²SCAN+U can choose the wrong magnetic order, or give one to a crystal that really has none."], "values": {"is_altermagnet": false, "largest_spin_moment_within_a_sphere_μB": 2.43}, "structure": {"cell": {"a": 9.116}, "sites": [["Cs", "8c", 0.25, 0.25, 0.25], ["In", "4a", 0, 0, 0], ["Cr", "4b", 0.5, 0.5, 0.5], ["F", "24e", 0.2886, 0, 0]], "relaxed_in": "r²SCAN+U (U = 1 eV on Cr)", "starting_structure": "a calculated one from the Alexandria database"}, "ground_state": {"method": "r²SCAN+U", "program": "dft", "energy_above_hull_meV_per_atom": 25, "magnetic_order": "antiferromagnetic"}, "notes_on_the_results": {"notes": ["It isn't an altermagnet, since a translation takes one spin's atoms to the other's, which makes the two spins' bands the same at every k-point. None of the orders that were searched is one."]}}